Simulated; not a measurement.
{"fragment": "SiH2I", "formula": "SiH2I", "face": "δ-Ni₂Si(100)", "about": "Part of a network of reactions for the thermal atomic layer deposition of Ni2Si on itself. The slab was cut from the crystal at rev-vdW-DF2's lattice (a = 5.016, b = 3.715, c = 7.040 Å), and is 6.9 Å thick, with its lowest 44% of atoms held and Ni outermost. In rev-vdW-DF2 it had the lowest surface energy, by only 1 to 3%, of 57 endings of 9 low-index faces that aren't polar, each in its smallest cell, at chemical potentials midway between those of the film's equilibria with its two neighbouring solids. In rev-vdW-DF2's tests of this slab with Cl, CO and an adatom, a finer k-mesh than the energies' moved an energy of adsorption by up to 0.007 eV (0.5%), a wider cell (where the site was the same) by 0.009 eV (0.7%), and more held layers by 0.07 eV (5.0%), where the percentages are of those energies' mean size. The film is taken to be this form of the crystal, though it may grow in another, or be amorphous.", "method": "Plane-wave PAW DFT. rev-vdW-DF2 made the structures and vibrations, from starts that learned potentials proposed, and r²SCAN+rVV10, optB88-vdW and RPBE are single points on those structures. optB88-vdW is close kin to rev-vdW-DF2, so their agreement shows little, and RPBE has no dispersion, so it binds large fragments too weakly. A star marks what is adsorbed. Each fragment is alone in its cell on a clean face, where a film that grows is crowded and rough. Energies are electronic, with no zero-point energy unless they say so. The slab is Ni48Si24, with its lowest 32 atoms held, in a cell of 1.05 nm² by 22.5 Å, with a dipole correction. Its k-mesh is 2×2 shifted for structures and 3×3 for energies, which are extrapolated from a Gaussian smearing of 0.2 eV. Each energy had a search for lower electronic states. rev-vdW-DF2's also tested for a magnet, and the other methods have spin only where it found one. Free molecules and solids were relaxed in rev-vdW-DF2 too, in cells and meshes of their own, and each method has one cutoff for them and the slab. Atoms count as bonded within 1.22 times the sum of their covalent radii plus 0.1 Å, and hollows of different stacking aren't told apart. Wavenumbers are with the slab held still, so by the reduced mass the stretch of a bond to one of its atoms is too low, by up to about half where that atom is much the lighter.", "search": "The learned potential PET-MAD relaxed 40 starts, which were made by docking it at random sites. It then tried 16 changes to the lowest. Another learned potential relaxed 96 more starts. DFT relaxed 6 of the proposed structures.", "known_errors": ["Against 9 binding energies of H, O and small molecules on Ru, Rh and Ir, derived from measurements, the mean absolute error was 0.33 eV (29% of the mean size) in rev-vdW-DF2, 0.49 (43%) in r²SCAN+rVV10, 0.33 (29%) in optB88-vdW and 0.29 (25%) in RPBE. In rev-vdW-DF2, all of them were too strong. RPBE's error is mostly that of NH₃ and two alkanes, which it binds too weakly or not at all. In rev-vdW-DF2, 7 differences between them of over 0.2 eV (0.61 on average) were 25% off, and 100% had the right sign. So rev-vdW-DF2 missed our pass mark (0.2 eV and 25%, with differences under 50% off and 85% right in sign). Trends between faces are barely tested. No measured case had a halogen, a precursor or a large ligand, or was on Mo or a compound.", "A random 75 early fragments were searched again, about three times as hard and from another seed. In rev-vdW-DF2 that found a state over 0.1 eV lower (3% of a mean formation energy) in 6 of them, by at most 0.8 eV. The larger ones among them had had about 50 to 65 starts on PET-MAD, where later ones have 112."], "first_starts_that_became_something_else_on_PET-MAD": {"SiH2* + I*": 7, "SiH* + H* + I*": 4, "SiHI* + H*": 1, "2 H* + I* + Si*": 1}, "formation_energy_eV": {"reaction": "SiH4(g) + HI(g) → SiH2I* + 1.5 H2(g)", "rev-vdW-DF2": -2.98, "r²SCAN+rVV10": -3.35, "optB88-vdW": -2.78, "RPBE": -2.1, "range": "1.25 eV, 45% of their mean size (0.57 eV without RPBE)", "signs": "agree"}, "in_rev-vdW-DF2": {"bonded": "Si to 3 Ni; H to 1 Ni; I to 1 Ni", "bonds_to_the_slab_Å": {"Si1–Ni(s)": [2.23, 2.26, 2.47], "H3–Ni(s)": [1.61], "I4–Ni(s)": [2.54]}, "own_bonds_Å": {"Si1–H2": 1.49, "Si1–H3": 1.68, "Si1–I4": 2.73}, "bader_charge_e": 0.14, "bader_charges_e": {"Si1": 1.52, "H2": -0.62, "H3": -0.48, "I4": -0.28}, "work_function_eV": {"clean": 4.95, "with_it": 4.92}, "d_band_centre_of_the_bonded_atoms_when_clean_eV": -1.52, "largest_move_of_a_slab_atom_Å": 0.39, "wavenumbers_cm-1": "22 48 112 174 286 292 466 615 687 1107 1544 2150", "poses_and_their_eV_above_it_on_the_structures_mesh": [["Si to 3 Ni; H to 1 Ni; I to 1 Ni", 0.0], ["Si to 2 Ni; H to 1 Ni; I to 2 Ni", 0.08], ["Si to 3 Ni; H to 1 Ni (×2)", 0.26], ["Si to 2 Ni and 1 Si; H to 1 Ni; I to 1 Ni", 0.31], ["Si to 2 Ni and 1 Si; H to 1 Ni (×2)", 0.51]], "structure_Å": "Si1 0.00 0.00 1.13; H2 -0.80 -0.83 2.06; H3 1.59 -0.26 1.59; I4 -0.11 2.37 2.47; Ni(s) -0.18 -0.11 -1.33; Ni(s) 1.85 -0.63 0.05; Ni(s) -0.77 1.85 0.07"}, "doubts": ["Some of these results are doubtful; see the notes after them."], "notes_on_the_results": {"doubts": ["It has a pose 0.11 eV lower in rev-vdW-DF2 that counts as broken, though its Si–I distance is only 3.35 Å, so its energy depends on where a bond is taken to end.", "In DFT 1 of its 6 starts didn't stay whole, and the lowest of those became SiH2* + I*, so this minimum may be a high and short-lived one, whose energy is no guide to how strongly the face binds it."]}, "run_times": ["a search for a fragment's poses with the learned potential PET-MAD (76 atoms): 509 s on 16 vCPUs (Intel Xeon).", "relaxations with a learned potential, and not DFT (76 atoms): 8 s on one shared H100.", "rev-vdW-DF2 relaxation of a slab, 7 runs (72 to 76 atoms): 23 to 149 s each on 16 vCPUs (AMD EPYC, Intel Xeon).", "rev-vdW-DF2 single point on a slab, with a search for lower electronic states, 4 runs (72 to 76 atoms): 21 to 620 s each on 16 vCPUs (AMD EPYC, Intel Xeon).", "r²SCAN+rVV10 single point on a slab, with a search for lower electronic states, 2 runs (72 to 76 atoms): 89 to 103 s each on 16 vCPUs (AMD EPYC).", "optB88-vdW single point on a slab, with a search for lower electronic states, 2 runs (72 to 76 atoms): 32 to 37 s each on 16 vCPUs (AMD EPYC).", "RPBE single point on a slab, with a search for lower electronic states, 2 runs (72 to 76 atoms): 26 to 28 s each on 16 vCPUs (AMD EPYC).", "rev-vdW-DF2 force constants of an adsorbate by finite differences in the DFT code (76 atoms): 368 s on 16 vCPUs (AMD EPYC)."]}